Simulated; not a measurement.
{"formula": "Sc6Ni2In", "space_group": "Immm", "property": "electric field gradients and quadrupole couplings", "method": {"name": "r²SCAN", "program": "our DFT code", "known_error": "In our tests on 74 crystals, 83 quadrupole couplings of various elements lay typically 10% from the measured ones, and within 25% four times in five, though small ones can be far off."}, "notes": ["The gradients are for atoms at rest. Vzz is the tensor's principal value of largest size. A coupling is the size of eQVzz/h, for the isotope's tabulated quadrupole moment Q (Stone, IAEA, INDC(NDS)-0833, 2021). A site's number counts its element's sites in the structure's order.", "Spin–orbit coupling is left out, which can move the gradients at and beside In. In our tests it moved some heavy elements' by next to nothing, and Bi's in Bi₂Se₃ by over half."], "caution": "Some of these results are doubtful; see the notes after them.", "structure": {"cell": {"a": 8.82, "b": 8.947, "c": 9.347}, "sites": [["Sc", "8l", 0, 0.2862, 0.2324], ["Sc", "8m", 0.2018, 0, 0.1764], ["Sc", "8n", 0.2912, 0.3129, 0], ["Ni", "4g", 0, 0.1436, 0], ["Ni", "4i", 0, 0, 0.3719], ["In", "2b", 0, 0.5, 0.5], ["In", "2d", 0.5, 0, 0.5]], "relaxed_in": "r²SCAN", "starting_structure": "a calculated one from the Alexandria database"}, "values": {"sites": {"Sc1": {"Vzz_1e21_V_per_m2": 1.68, "asymmetry": 0.6, "isotope": "45Sc", "quadrupole_coupling_size_MHz": 8.93, "highest_NQR_line_MHz": 1.84}, "Sc2": {"Vzz_1e21_V_per_m2": -0.76, "asymmetry": 0.89, "isotope": "45Sc", "quadrupole_coupling_size_MHz": 4.06, "highest_NQR_line_MHz": 0.796}, "Sc3": {"Vzz_1e21_V_per_m2": -3.75, "asymmetry": 0.29, "isotope": "45Sc", "quadrupole_coupling_size_MHz": 20.0, "highest_NQR_line_MHz": 4.24}, "Ni1": {"Vzz_1e21_V_per_m2": 10.0, "asymmetry": 0.58, "isotope": "61Ni", "quadrupole_coupling_size_MHz": 39.2, "highest_NQR_line_MHz": 20.7}, "Ni2": {"Vzz_1e21_V_per_m2": -4.92, "asymmetry": 0.67, "isotope": "61Ni", "quadrupole_coupling_size_MHz": 19.3, "highest_NQR_line_MHz": 10.3}, "In1": {"Vzz_1e21_V_per_m2": 3.87, "asymmetry": 0.46, "Vzz_axis": "along b", "isotope": "115In", "quadrupole_coupling_size_MHz": 72.3, "highest_NQR_line_MHz": 11.8}, "In2": {"Vzz_1e21_V_per_m2": 4.3, "asymmetry": 0.51, "Vzz_axis": "along b (towards a neighbouring Ni)", "isotope": "115In", "quadrupole_coupling_size_MHz": 80.3, "highest_NQR_line_MHz": 13.1}}}, "ground_state": {"method": "r²SCAN", "program": "our DFT code", "energy_above_hull_meV_per_atom": 3, "magnetic_order": "none"}, "notes_on_the_results": {"notes": ["By Löwdin's projections, In1's p orbital along the axis of Vzz holds 1.06 electrons, and the two across it 1.09 each on average; In2's p orbital along the axis of Vzz holds 0.96 electrons, and the two across it 1.04 each on average. These counts move charge from anions to cations, so they compare only between sites with like neighbours, and to about 0.03 electron. In our tests an imbalance of under 0.2 electron followed the gradient poorly.", "The gradient at Ni1 and Ni2 is less sure than the known error says. In our repeats of gradients over 0.3 × 10²¹ V/m² that passed our other checks, our DFT code's and VASP's sizes differed by over a quarter at 17 of 48 sites of Ni and 12 of 44 of Ir, against 4% of all others.", "At Sc1, Sc2, Sc3, Ni1 and Ni2, a coarser mesh of k-points may change the gradient by up to a quarter, or by 0.04 × 10²¹ V/m² where it is small.", "Where the asymmetry is near 1, Vzz's sign and axis say little."]}, "run_times": {"this_property": ["Our DFT code, r²SCAN single point with electric field gradients, 2 runs (18 atoms): 12 s (256 k-points) and 31 s (500 k-points) on 16 vCPUs (AMD EPYC).", "Our DFT code, r²SCAN single point (18 atoms, 256 k-points): 29 s on 16 vCPUs (AMD EPYC).", "Together these used 19 vCPU-minutes."]}}